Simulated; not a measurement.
{"formula": "Fe7Al2", "space_group": "P-3m1", "property": "Bader charges", "method": {"name": "r²SCAN, with Bader's analysis of the density", "program": "our DFT code", "known_error": "In our tests on over 100 crystals, our DFT code's and VASP's mean charges of an element differed by 0.01 e in the median, and by about 0.3 e at most, in perchlorates, where our DFT code's match a calculation with all the electrons."}, "notes": ["Sites are numbered by element in the order of the structure's list, and are given only where an element's atoms differ by 0.05 e or more.", "A Bader charge is not an oxidation state: in a salt it's usually smaller, and in an alloy it also counts how the atoms share the space.", "Our own script averages the atoms' charges, and gives any maximum of the density on a bond between two like atoms of a non-metal or metalloid to those atoms.", "Electrons between the atoms, as in an electride, count as an atom's unless the density has a maximum there.", "The remaining notes are on the crystal's structure and ground state.", "r²SCAN puts the magnetic metals Cr, Fe and Co too low in energy beside many of their compounds, so one that has been made can seem unstable, most of all where that element is among its competing phases.", "r²SCAN can give a metal moments that are too large, or that the real one lacks, and can choose the wrong order."], "values": {"mean_charges_e": {"Fe": -0.41, "Al": 1.42}, "charges_of_unlike_sites_e": {"Fe1": -0.12, "Fe2": -0.53, "Fe3": -0.6, "Fe4": -0.23}, "mean_basin_volumes_Å3": {"Fe": 13.4, "Al": 7.5}}, "structure": {"cell": {"a": 4.098, "c": 7.458}, "sites": [["Fe", "1a", 0, 0, 0], ["Fe", "2c", 0, 0, 0.3398], ["Fe", "2d", "1/3", "2/3", 0.1058], ["Fe", "2d", "1/3", "2/3", 0.4315], ["Al", "2d", "1/3", "2/3", 0.7704]], "relaxed_in": "r²SCAN", "starting_structure": "a guess, made by putting other elements into another crystal's structure, and relaxing or resizing it with learned potentials"}, "ground_state": {"method": "r²SCAN", "program": "our DFT code", "energy_above_hull_meV_per_atom": 9, "magnetic_order": "ferromagnetic"}, "run_times": {"this_property": ["Our DFT code, r²SCAN single point with Bader charges (9 atoms, 972 k-points, spin-polarised): 23 s on 16 vCPUs (AMD EPYC)."]}}